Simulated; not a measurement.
{"formula": "BaGdAgSe2S", "space_group": "Cmcm", "property": "refractive index and optical absorption", "method": {"name": "r²SCAN+rVV10 by independent particles, moved to HSE06's gap, without excitons, local fields, phonons or spin–orbit coupling", "program": "dft", "known_error": "We have no test on magnets, and in our tests on 54 other crystals with direct gaps over 1.2 eV, it missed the refractive index measured below the gap by 3% on average."}, "notes": ["In a magnet one shift for all transitions is crude, and those within an ion's own shell, which colour many such crystals, are missing. r²SCAN+rVV10 misplaces the f levels of Gd, so the transitions from or to them are unreliable.", "The onsets share the error of HSE06's gap. In our tests on 80 compounds of Cu or Ag, HSE06 missed the measured gap by 0.35 eV on average, and was usually too narrow.", "The remaining notes are on the crystal's structure and ground state.", "The gap in r²SCAN+rVV10 is typically 20 to 30% too narrow, by our tests.", "r²SCAN+rVV10 can choose the wrong magnetic order, or give one to a crystal that really has none."], "values": {"refractive_index_at_long_wavelengths": 2.54, "electronic_permittivity": 6.47, "refractive_index_at_589_nm": 2.73, "refractive_index_at_589_nm_by_polarisation": {"along a": 2.77, "along b": 2.7, "along c": 2.73}, "birefringence_at_long_wavelengths": 0.056, "birefringence_at_589_nm": 0.075, "abbe_number": null, "onset_of_direct_absorption_at_1_per_μm_eV": 2.7, "onset_above_band_gap_eV": 0.54, "onset_of_direct_absorption_at_10_per_μm_eV": 3.33, "direct_absorption_at_589_nm_per_μm": 0, "efficiency_of_an_ideal_solar_cell_0.5_μm_thick_by_direct_absorption_percent": 6.7}, "structure": {"cell": {"a": 4.24, "b": 13.964, "c": 10.488}, "sites": [["Ag", "4c", 0, 0.4722, 0.25], ["Ba", "4c", 0, 0.741, 0.25], ["Gd", "4a", 0, 0, 0], ["Se", "8f", 0, 0.3603, 0.0507], ["S", "4c", 0, 0.0738, 0.25]], "relaxed_in": "r²SCAN+rVV10", "starting_structure": "a calculated one from the Open Quantum Materials Database"}, "ground_state": {"method": "r²SCAN+rVV10", "program": "dft", "energy_above_hull_meV_per_atom": 0, "magnetic_order": "antiferromagnetic"}, "notes_on_the_results": {"notes": ["Every transition is moved up by 0.50 eV, which makes the least direct gap 2.60 eV, as in HSE06. The band gap in HSE06 is 2.15 eV, and without phonons nothing is absorbed between the two.", "The transition across r²SCAN+rVV10's least direct gap is weak: its Kane energy 2|p|²/m is 0.21 eV, as a mean over polarisations (0.27 along a, 0.00 along b and 0.35 along c). That is summed over the 2 transitions within about 0.03 eV of the lowest. The first transition at that point whose mean Kane energy is 1 eV or more lies 0.98 eV higher.", "Some polarisation reaches 1 per μm at 2.63 eV, and at 3.02 eV all of them do, a spread of 0.39 eV. By axis, it is first reached at 2.63 eV along a, 2.85 eV along b and 3.02 eV along c.", "Up to 10 eV, the mean ε₂, smoothed by 0.1 eV, has peaks of 7.6 at 4.1 eV and 9.1 at 4.8 eV.", "The mean index rises by 0.1922 from 656 to 486 nm, for an Abbe number of 9.0, which doesn't count, since the crystal absorbs at or near those wavelengths.", "Sunlight (AM1.5G) offers 11.4 mA/cm² above the band gap of 2.15 eV, of which a film 500 nm thick on a mirror, with no reflection at its front, absorbs 4.0 by direct transitions. With only the radiative loss of a perfect absorber with that gap, a film's efficiency would be 6.7%. With so indirect a gap a real film also absorbs with a phonon's help, as silicon does, and could be far more efficient."]}, "run_times": {"this_property": ["HSE06 single point with band energies (24 atoms, 12 k-points, bands at 6 k-points, spin-polarised): 95 s on 32 vCPUs (Intel Xeon).", "PBEsol+U single point (24 atoms, 4 k-points, spin-polarised): 27 s on 4 vCPUs (Intel Xeon).", "HSE06 single point (24 atoms, 12 k-points, spin-polarised): 72 s on 32 vCPUs (Intel Xeon).", "r²SCAN+rVV10 single point with independent-particle optics (24 atoms, 72 k-points, 350 bands, k·p interpolation between the k-points, spin-polarised): 8.5 min on 16 vCPUs (Intel Xeon).", "r²SCAN+rVV10 single point with independent-particle optics (24 atoms, 72 k-points, 1 k-point for the optics, 111 empty bands, spin-polarised): 3.0 min on 16 vCPUs (Intel Xeon).", "Together these used 4.6 vCPU-hours."]}}